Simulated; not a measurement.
{"property": "hyperfine couplings of a paramagnetic defect, as ESR and ENDOR would see them", "host": "wurtzite GaN", "formula": "GaN", "defect": "N on a site of Ga", "symbol": "N_Ga", "charge": 1, "spin_S": "1/2", "method": "Every coupling is calculated by DFT, and not measured, in the plane-wave PAW program VASP 6.6.1 (a patched build), with the tensors as in Szász, Hornos, Marsman and Gali (Phys. Rev. B 88, 075202). Each is under its method's name: the screened hybrid HSE06; DD-PBE0, an unscreened hybrid with a share of 1/ε∞ = 0.184 of exact exchange (with ε∞ from r²SCAN in our DFT code); the meta-GGA r²SCAN; or the GGA PBEsol. With less exact exchange a trapped carrier tends to spread further. The cell has 156 sites, on r²SCAN's lattice from our DFT code, with the Γ point alone, a cutoff of 405 eV and the PAW files Ga_d_GW and N. The starting structure and the spin came from an earlier search over sites, shapes and spins, in r²SCAN and HSE06 in our DFT code. HSE06 relaxed it at that spin, aiming at forces under 0.05 eV/Å. Each method was then made self-consistent at that one structure and spin, from HSE06's orbitals. To show the one k-point's error, which is probably smaller in the hybrids, PBEsol was also run on a 2×2×2 Monkhorst–Pack mesh. The contact term includes VASP's perturbative term for the core's polarisation at N, which VASP finds with a GGA's potential in every method. It leaves out the frozen core's polarisation at Ga. The calculation is scalar-relativistic, with no spin–orbit coupling, and so has no g shift and no orbital term. It has no vibrations either. Nuclear spins, moments and abundances are from EasySpin's table, after Stone (IAEA INDC(NDS)-0658 and 0650).", "lab_check": "For nuclei other than transition-metal guests' own, the method passed its check against 73 measured couplings of 45 centres: HSE06's median error in a coupling's size was 7%, with 65 within 30%. DD-PBE0's was 7%, r²SCAN's 10% and PBEsol's 19%. HSE06's median error in 16 measured quadrupole couplings' sizes was 8%, and 58 of 71 centres had the point group of their source's model. Signs weren't checked, and many of the measured values were read from abstracts or from others' tables. Another 8 measured centres have no finished calculation.", "known_error": "In tests in HSE06 on a few centres, the largest coupling of the atom with the most spin changed by up to 7% in a cell twice as large (5 centres, in SiC, AlN, Si₃N₄ and HfO₂), by up to 3% with a higher cutoff and finer grids (9 centres), and by under 1% when relaxed further (10). In the first two of those tests, weaker couplings changed by up to 11% and 6%. All of those were at the Γ point. For five more centres in smaller cells of InGaZnO₄, In₂O₃ and ZnO, three of them at a mean-value point, the higher cutoff and finer grids changed none by over 4%. In narrower gaps the spin reaches further, and the errors are larger: for Se⁺ in Si, in PBEsol, 512 sites on a mesh changed the nearest Si's coupling by about 20%, and a weaker one by over a factor of two. Each PAW file was tested on a few small radicals or free ions, against all-electron X2C in PySCF in the same functional, with the coupling's operator by our own code. Each isotope below has VASP's error in a for the worst test with s-like spin, and for the worst with pure p or d spin, whose a comes from polarisation alone, where there was such a test. Those errors are percentages of the all-electron HSE06 value, and a positive one lies on the side away from zero. With p or d spin, much of r²SCAN's and PBEsol's difference from HSE06 in a is this error in the core's treatment, so b and the atoms' spins compare the functionals more fairly. The field gradients weren't tested in that way. Quadrupole couplings of B, Zn, Ga, Ge and In may be somewhat off. Searching 47 defects again, with three times the random moves, found a state that was over 0.1 eV lower at 5 of their 154 stable charges (3%), all in oxides.", "definitions": "Couplings are for H = S·A·I, with the state's whole spin S, and include the sign of the isotope's magnetic moment. The isotropic part a is the contact term. The axial part b is half of the dipolar principal value of largest size, so an axial tensor has a + 2b along its axis and a − b across it. At g = 2, 28.0 MHz splits a line by 1 mT. Vzz is the electric field gradient's principal value of largest size, and η is |Vxx − Vyy|/|Vzz|. In the methods other than HSE06, b and Vzz are from the principal values whose axes lie nearest to HSE06's. An atom's spin is the net spin, in electrons, of all the space that is nearer to it than to any other atom, so a vacancy's is shared among its neighbours. The parts by angular momentum are those within its PAW sphere, which misses much of a diffuse orbital and can take in some of a neighbour's. Places are in Å from the defect's middle. They and the axes are in the Cartesian frame of the primitive cell below. A small v is a vacancy.", "structure_in_HSE06": {"in_words": "One N lies 0.39 Å from a 4-fold site of Ga, with 3 N at 1.45 Å.", "atoms_as_element_x_y_z_spin": ["N 0.00 0.00 0.00 0.47", "N 0.00 1.42 -0.28 0.05", "N 1.23 -0.71 -0.28 0.05", "N -1.23 -0.72 -0.28 0.05", "N 0.00 0.00 2.50 0.20"]}, "spin_on_all_atoms_by_element": {"HSE06": {"Ga": 0.07, "N": 0.93}, "DD-PBE0": {"Ga": 0.08, "N": 0.92}, "r²SCAN": {"Ga": 0.08, "N": 0.92}, "PBEsol": {"Ga": 0.1, "N": 0.9}, "PBEsol on the mesh": {"Ga": 0.1, "N": 0.9}}, "isotopes": {"¹⁴N": {"I": "1", "γ/2π_MHz/T": 3.078, "Q_barn": 0.02044, "natural_abundance_percent": 99.632, "tests_on_radicals": {"with s-like spin": {"all_electron_a_in_HSE06_MHz": 127, "VASP's_error_percent": {"HSE06": 2, "r²SCAN": 13, "PBEsol": 5}}, "with pure p spin": {"all_electron_a_in_HSE06_MHz": 26.2, "VASP's_error_percent": {"HSE06": 6, "r²SCAN": 67, "PBEsol": 22}}, "VASP's_error_in_b_in_HSE06_percent": 3}}, "⁶⁹Ga": {"I": "3/2", "γ/2π_MHz/T": 10.248, "Q_barn": 0.171, "natural_abundance_percent": 60.108, "tests_on_radicals": {"with s-like spin": {"all_electron_a_in_HSE06_MHz": 1783, "VASP's_error_percent": {"HSE06": -1, "r²SCAN": -3, "PBEsol": 0}}, "with pure p spin": {"all_electron_a_in_HSE06_MHz": -310, "VASP's_error_percent": {"HSE06": 22, "r²SCAN": 31, "PBEsol": 5}}, "VASP's_error_in_b_in_HSE06_percent": -2}}}, "about_the_shells": "No symmetry was imposed on the runs. The approximate point group has those of the crystal's operations that keep the nearby atoms within 0.07 Å (0.2 Å in a flexible network, if its bonds match), and the main spins and their couplings within 15%, in HSE06 or on a mesh if one was run. Spins and tensors are averaged over it, since the supercell and its k-point often have less symmetry than the defect. Where they split like nuclei by more than that, the group found is too low. A shell is the nuclei of one element that lie about as far from the defect's middle and whose principal values match within about 5% of the largest, by symmetry or by chance. Its values are their mean, and its place, neighbours and axis are those of one of them. Only the defect's own atoms, those with the most spin and the most strongly coupled are given, and none that lies nearly as close to the defect's image in the next cell. The values are for one frozen structure, whose spin can be gathered on fewer atoms than ESR finds. A real centre that hops or tunnels between like distortions shows their average, and one on another of the host's sites may differ.", "approximate_point_group": "C3v", "shells": [{"nucleus": "¹⁴N", "count": 1, "role": "the defect's own and the one with the most spin in HSE06", "place_Å": "0.00 0.00 0.00", "neighbours": "3 N at 1.45 Å", "spin_on_each_atom": {"HSE06": 0.474, "DD-PBE0": 0.452, "r²SCAN": 0.44, "PBEsol": 0.384, "PBEsol on the mesh": 0.384}, "spin_in_its_sphere_in_HSE06": {"s": 0.041, "p": 0.367}, "isotropic_a_MHz": {"HSE06": 111, "DD-PBE0": 104, "r²SCAN": 114, "PBEsol": 89.3, "PBEsol on the mesh": 85.3}, "core's_part_of_a_in_HSE06_MHz": -29.4, "axial_b_MHz": {"HSE06": 29.9, "DD-PBE0": 28.6, "r²SCAN": 28.1, "PBEsol": 23.7, "PBEsol on the mesh": 23.8}, "principal_values_in_HSE06_MHz": [170, 80.6, 80.6], "axis_of_b_in_HSE06": "0.00 0.00 1.00", "quadrupole_coupling_eQVzz/h_MHz": {"HSE06": -4.96, "DD-PBE0": -5.12, "r²SCAN": -5.36, "PBEsol": -5.39, "PBEsol on the mesh": -5.42}, "η_in_HSE06": 0.0}, {"nucleus": "⁶⁹Ga", "count": 3, "place_Å": "1.54 -0.89 -2.29", "from_the_nearest_atom_with_the_most_spin_Å": 2.91, "neighbours": "4 N at 1.91 to 2.04 Å", "spin_on_each_atom": {"HSE06": 0.016, "DD-PBE0": 0.016, "r²SCAN": 0.017, "PBEsol": 0.018, "PBEsol on the mesh": 0.018}, "spin_in_its_sphere_in_HSE06": {"s": 0.004, "p": 0.012, "d": 0.003}, "isotropic_a_MHz": {"HSE06": 60.8, "DD-PBE0": 64.5, "r²SCAN": 75.4, "PBEsol": 85.7, "PBEsol on the mesh": 82.0}, "axial_b_MHz": {"HSE06": 8.52, "DD-PBE0": 8.53, "r²SCAN": 8.67, "PBEsol": 8.5, "PBEsol on the mesh": 8.27}, "principal_values_in_HSE06_MHz": [77.8, 52.6, 51.9], "axis_of_b_in_HSE06": "-0.06 0.04 1.00", "quadrupole_coupling_eQVzz/h_MHz": {"HSE06": 28.1, "DD-PBE0": 27.8, "r²SCAN": 27.2, "PBEsol": 26.5, "PBEsol on the mesh": 26.5}, "η_in_HSE06": 0.2}, {"nucleus": "¹⁴N", "count": 1, "place_Å": "0.00 0.00 2.50", "from_the_nearest_atom_with_the_most_spin_Å": 2.5, "neighbours": "3 Ga at 1.87 Å", "spin_on_each_atom": {"HSE06": 0.203, "DD-PBE0": 0.21, "r²SCAN": 0.214, "PBEsol": 0.217, "PBEsol on the mesh": 0.228}, "spin_in_its_sphere_in_HSE06": {"s": 0.013, "p": 0.139}, "isotropic_a_MHz": {"HSE06": 31.1, "DD-PBE0": 30.2, "r²SCAN": 35.0, "PBEsol": 28.3, "PBEsol on the mesh": 26.7}, "core's_part_of_a_in_HSE06_MHz": -10.0, "axial_b_MHz": {"HSE06": 10.2, "DD-PBE0": 10.4, "r²SCAN": 10.6, "PBEsol": 10.2, "PBEsol on the mesh": 10.7}, "principal_values_in_HSE06_MHz": [51.5, 20.9, 20.9], "axis_of_b_in_HSE06": "0.00 0.00 1.00", "quadrupole_coupling_eQVzz/h_MHz": {"HSE06": -0.69, "DD-PBE0": -0.65, "r²SCAN": -0.64, "PBEsol": -0.52, "PBEsol on the mesh": -0.5}, "η_in_HSE06": 0.0}, {"nucleus": "⁶⁹Ga", "count": 3, "place_Å": "1.56 -0.90 3.01", "from_the_nearest_atom_with_the_most_spin_Å": 3.51, "neighbours": "4 N at 1.87 to 1.96 Å", "spin_on_each_atom": {"HSE06": 0.001, "DD-PBE0": 0.002, "r²SCAN": 0.001, "PBEsol": 0.004, "PBEsol on the mesh": 0.003}, "spin_in_its_sphere_in_HSE06": {"s": -0.001, "p": -0.002, "d": 0.003}, "isotropic_a_MHz": {"HSE06": -28.1, "DD-PBE0": -26.4, "r²SCAN": -31.4, "PBEsol": -20.5, "PBEsol on the mesh": -26.3}, "axial_b_MHz": {"HSE06": -0.78, "DD-PBE0": -0.91, "r²SCAN": -0.9, "PBEsol": -1.32, "PBEsol on the mesh": -1.4}, "principal_values_in_HSE06_MHz": [-29.7, -27.6, -27.1], "axis_of_b_in_HSE06": "0.50 0.87 0.00", "quadrupole_coupling_eQVzz/h_MHz": {"HSE06": -20.7, "DD-PBE0": -20.3, "r²SCAN": -19.8, "PBEsol": -19.1, "PBEsol on the mesh": -19.1}, "η_in_HSE06": 0.17}, {"nucleus": "¹⁴N", "count": 3, "place_Å": "1.23 -0.71 -0.28", "from_the_nearest_atom_with_the_most_spin_Å": 1.45, "neighbours": "1 N at 1.45 Å and 3 Ga at 2.04 to 2.14 Å", "spin_on_each_atom": {"HSE06": 0.048, "DD-PBE0": 0.048, "r²SCAN": 0.047, "PBEsol": 0.049, "PBEsol on the mesh": 0.047}, "spin_in_its_sphere_in_HSE06": {"s": 0.001, "p": 0.023}, "isotropic_a_MHz": {"HSE06": 1.77, "DD-PBE0": 1.77, "r²SCAN": 4.21, "PBEsol": 2.32, "PBEsol on the mesh": 1.3}, "core's_part_of_a_in_HSE06_MHz": -2.04, "axial_b_MHz": {"HSE06": 3.29, "DD-PBE0": 3.17, "r²SCAN": 3.21, "PBEsol": 2.75, "PBEsol on the mesh": 2.65}, "principal_values_in_HSE06_MHz": [8.34, -1.86, -1.18], "axis_of_b_in_HSE06": "-0.19 0.11 0.98", "quadrupole_coupling_eQVzz/h_MHz": {"HSE06": 5.4, "DD-PBE0": 5.33, "r²SCAN": 5.35, "PBEsol": 4.95, "PBEsol on the mesh": 4.95}, "η_in_HSE06": 0.26}, {"nucleus": "⁶⁹Ga", "count": 1, "caution": "Some of these results are doubtful; see the notes after them.", "place_Å": "-0.01 0.00 -4.90", "from_the_nearest_atom_with_the_most_spin_Å": 4.9, "neighbours": "4 N at 1.93 to 1.94 Å", "spin_on_each_atom": {"HSE06": 0.001, "DD-PBE0": 0.001, "r²SCAN": 0.001, "PBEsol": 0.002, "PBEsol on the mesh": 0.001}, "spin_in_its_sphere_in_HSE06": {"p": 0.001}, "isotropic_a_MHz": {"HSE06": 6.62, "DD-PBE0": 7.53, "r²SCAN": 9.08, "PBEsol": 11.5, "PBEsol on the mesh": 6.73}, "axial_b_MHz": {"HSE06": 0.66, "DD-PBE0": 0.73, "r²SCAN": 0.76, "PBEsol": 0.97, "PBEsol on the mesh": 0.95}, "principal_values_in_HSE06_MHz": [7.95, 5.96, 5.96], "axis_of_b_in_HSE06": "0.00 0.00 1.00", "quadrupole_coupling_eQVzz/h_MHz": {"HSE06": 5.54, "DD-PBE0": 5.44, "r²SCAN": 5.35, "PBEsol": 5.08, "PBEsol on the mesh": 5.12}, "η_in_HSE06": 0.0, "notes_on_the_results": {"caution": ["Between the one k-point and the mesh, PBEsol differs by over a third in this shell's largest hyperfine coupling, so every method is rough there."]}}, {"nucleus": "⁶⁹Ga", "count": 1, "place_Å": "0.00 0.00 5.57", "from_the_nearest_atom_with_the_most_spin_Å": 5.57, "neighbours": "4 N at 1.95 to 1.97 Å", "spin_on_each_atom": {"HSE06": 0.0, "DD-PBE0": 0.0, "r²SCAN": 0.0, "PBEsol": 0.001, "PBEsol on the mesh": 0.001}, "spin_in_its_sphere_in_HSE06": {"p": -0.001}, "isotropic_a_MHz": {"HSE06": -3.18, "DD-PBE0": -3.38, "r²SCAN": -4.13, "PBEsol": -4.27, "PBEsol on the mesh": -2.62}, "axial_b_MHz": {"HSE06": 0.19, "DD-PBE0": 0.21, "r²SCAN": 0.21, "PBEsol": 0.3, "PBEsol on the mesh": 0.3}, "principal_values_in_HSE06_MHz": [-3.37, -3.37, -2.8], "axis_of_b_in_HSE06": "0.00 0.00 1.00", "quadrupole_coupling_eQVzz/h_MHz": {"HSE06": 6.28, "DD-PBE0": 6.15, "r²SCAN": 6.12, "PBEsol": 5.64, "PBEsol on the mesh": 5.74}, "η_in_HSE06": 0.0}], "agreement_between_methods": {"about": "Each is against HSE06. The overlap is 1 − Σ|s − s′|/Σ(|s| + |s′|) over all atoms, and is 1 where their spins are the same. The counts and the mean are over the shells above that have a principal value of 5 MHz or more in HSE06, and the mean is of the changes' sizes, in the principal value whose axis lies nearest to that of HSE06's largest.", "DD-PBE0": {"overlap_of_the_atoms'_spins": 0.98, "shells_with_the_same_sign_of_a": "6 of 6", "same_strongest_shell": true, "mean_change_in_the_largest_principal_value_percent": 5}, "r²SCAN": {"overlap_of_the_atoms'_spins": 0.96, "shells_with_the_same_sign_of_a": "6 of 6", "same_strongest_shell": true, "mean_change_in_the_largest_principal_value_percent": 17}, "PBEsol": {"overlap_of_the_atoms'_spins": 0.91, "shells_with_the_same_sign_of_a": "6 of 6", "same_strongest_shell": true, "mean_change_in_the_largest_principal_value_percent": 26}}, "host_crystal": {"space_group": "P6_3mc", "primitive_cell_Å": ["3.1839 0.0000 0.0000", "-1.5920 2.7574 0.0000", "0.0000 0.0000 5.1846"], "supercell_matrix": [[3, -1, 1], [-2, -3, 2], [1, -2, -2]], "nearest_image_Å": 12.6}, "run_times": ["a rough start in PBEsol or PBEsol+U, an HSE06 relaxation, and the couplings in HSE06 and then in the three other methods, and in PBEsol on a mesh, in VASP (156 atoms): 7,080 s on 32 vCPUs (Intel Xeon)."]}